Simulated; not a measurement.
{"formula": "MgPd2Zn", "space_group": "P4/mmm", "property": "plasma frequency and Fermi velocity", "method": {"name": "r²SCAN", "program": "The DFT code and BoltzTraP2 26.3.1", "known_error": "In our tests on 28 metals, its plasma frequencies missed the measured ones by 13% in the median and were mostly too high, most of all in the magnets Fe and FeSn, at 1.7 and 2.6 times the measured."}, "notes": ["BoltzTraP2 interpolated the bands from 774 irreducible k-points. The sums over the Fermi surface are at 300 K, without spin–orbit coupling. The plasma frequency is Drude's, unscreened. All electrons are taken to have one mean free path λ, which isn't calculated. Correlations that make electrons heavier are left out."], "values": {"plasma_frequency_eV": 6.21, "rms_fermi_velocity_1e5_m_per_s": 9.99, "resistivity_times_mean_free_path_1e-16_ohm_m2": 13.5, "lowest_plasma_frequency_eV": 5.39, "highest_plasma_frequency_eV": 7.58, "resistivity_times_mean_free_path_along_best_axis_1e-16_ohm_m2": 9.18, "resistivity_times_mean_free_path_along_worst_axis_1e-16_ohm_m2": 17.6}, "structure": {"cell": {"a": 4.14, "c": 3.418}, "sites": [["Mg", "1a", 0, 0, 0], ["Pd", "2e", 0, 0.5, 0.5], ["Zn", "1c", 0.5, 0.5, 0]], "relaxed_in": "r²SCAN", "starting_structure": "a calculated one from the Open Quantum Materials Database"}, "ground_state": {"method": "r²SCAN", "program": "dft", "energy_above_hull_meV_per_atom": 0, "magnetic_order": "none"}, "notes_on_the_results": {"notes": ["The plasma frequency is 5.39 eV in the ab plane and 7.58 along c, with a root mean square of 6.21. On their own k-mesh, these sums have 0.22 states per eV and atom at the Fermi level.", "The resistivity times λ is 17.6 × 10⁻¹⁶ Ω m² in the ab plane and 9.18 along c, with a harmonic mean of 13.5.", "The remaining notes are on the crystal's structure and ground state.", "The crystal's relaxation began in space group Cmmm with 4 atoms in the primitive cell, and ended within 0.03 Å of the higher symmetry of space group P4/mmm."]}, "run_times": {"this_property": ["r²SCAN single point with band energies, 5 runs (4 atoms, 768 k-points): from 9 s (bands at 320 k-points) to 20 s (bands at 774 k-points) on 4 vCPUs (Intel Xeon), summing to 61 s.", "BoltzTraP2, band interpolation and Boltzmann transport, 3 runs (4 atoms, 3 bands): from 7 s (125 irreducible k-points) to 9 s (774 irreducible k-points) on 4 vCPUs (Intel Xeon), summing to 24 s.", "Together these used 5.7 vCPU-minutes."]}}